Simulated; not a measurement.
{"formula": "Ta3Ge", "space_group": "P4_2/n", "property": "barrier to an atom's migration", "of": {"atom": "Ta", "mechanism": "vacancy", "path": "the easiest"}, "method": {"name": "r²SCAN in a supercell, on paths from nudged elastic bands in the learned potential PET-MAD", "program": "The DFT code, with UPET 0.3.1 and ASE 3.30 for the paths", "known_error": ""}, "notes": ["The barrier is the least energy, above the lowest form of one isolated vacancy, at which the hops that were found join into an endless path. The energy to make the vacancy, its binding to other defects, and zero-point motion are left out.", "The supercell has 64 atoms and repeats every 10.5 Å, with the crystal's lattice held. The vacancy is neutral, since the crystal is a metal.", "The potential's own figures and the size corrections come from structures that the learned potential PET-MAD relaxed and DFT didn't. The potential was trained on r²SCAN.", "Only hops between Ta's own sites were tried, though in an alloy a path through another element's may be lower.", "Each energy has its own size correction, for the strain between the defect and its periodic copies, which the potential finds in a cell of 256 atoms.", "An element's sites are numbered in the order in which the structure lists them.", "The search follows a limited number of forms and hops, and can miss a lower path.", "Fixed settings of the search for hops, unless a run says otherwise: BFGS relaxes the defect's forms to 0.015 eV/Å or for 150 steps, whichever comes first. Each hop is first relaxed halfway along, in up to 5 of the roomiest ways past the atoms in between. Only hops that may bear on a barrier, and a few more, get a band, by one of those ways. Another way gets one only if its middle lies below that band's top, so a lower way can be missed. A band starts with 5 to 9 images between its ends, and has springs of 1 eV/Å² and the improved tangent. FIRE moves it to 0.3 eV/Å or for 25 steps, and then, with its top image climbing and looser limits for the others, to 0.04 eV/Å or for 80 steps. A band that passes a resting place is split there. A top image that hasn't settled is then moved on its own, by BFGS. A hop is given up if its ends relax to other places, if over 0.12 eV/Å is left on its top image, or if an atom jumps over 2.2 Å between images. In a larger cell BFGS relaxes each form and saddle to 0.01 eV/Å or for 110 steps, with a saddle kept from moving along its unstable mode, or along its band if none is found. It counts as lost there if its fastest atom's distance to one of its 4 nearest neighbours changes by over 0.3 Å. Any band still running 120 minutes into the search is stopped, and so is any relaxation at 180 minutes.", "Fixed settings of the denser bands in PET-MAD: up to 12 hops that still have no saddle, and may decide the easiest path or the barrier that was asked for, get such bands from two starts, and keep the lower. Those have 7 to 35 images between their ends, whatever number the run has set, and springs of 5 eV/Å². FIRE moves them whole for up to 250 steps, and only then do their top images climb, by BFGS. They are given up 220 minutes into the search, and in this potential the search's other two limits on time are 180 minutes longer than usual.", "Fixed settings of DFT's correction of a hop: it takes up to 10 quasi-Newton steps, which start from the potential's force constants and move no atom over 0.2 Å. They end once the next is predicted to change the energy by under 0.02 eV, or 0.06 after the last that is allowed, and that change is added. A saddle whose first forces reach 0.15 eV/Å (rms) is also tested by a step off it, if any step is left.", "The values leave out spin–orbit coupling."], "caution": "The crystal's structure or ground state is in some doubt; see the notes after the results.", "structure": {"origin_choice": 2, "cell": {"a": 10.254, "c": 5.249}, "sites": [["Ta", "8g", 0.0375, 0.562, 0.2349], ["Ta", "8g", 0.1007, 0.2323, 0.03], ["Ta", "8g", 0.151, 0.6647, 0.7169], ["Ge", "8g", 0.0463, 0.2213, 0.5336]], "relaxed_in": "r²SCAN", "starting_structure": "a calculated one from the Materials Project"}, "values": {"barrier_eV": 2.26, "path_crosses_the_crystal": "along c", "hops_calculated_in_DFT": [{"between": "Ta2 and Ta1", "length_Å": 2.88, "saddle_above_the_lowest_form_eV": 2.12}, {"between": "Ta2 and Ta1", "length_Å": 2.9, "saddle_above_the_lowest_form_eV": 2.26}], "neighbours_of_the_moving_atom": {"at_the_limiting_saddle": "3 Ge at 2.57 to 2.98 Å and 3 Ta at 2.71 to 2.97 Å", "nearest_other_atom_there": "Ge at 3.17 Å", "nearest_Ge_there_had_they_not_moved": "2.49 to 3.11 Å", "nearest_Ge_when_it_is_on_its_lattice_site": "3 at 2.60 to 2.86 Å"}, "size_correction_in_the_barrier_eV": 0.02, "by_the_learned_potential_alone": {"barrier_eV": 2.26, "energies_along_the_limiting_hop_without_size_correction_eV": [0.0, 0.55, 1.68, 2.24, 1.88, 1.12, 0.76], "limiting_hop_bows_by_Å": 0.4}}, "ground_state": {"method": "r²SCAN", "program": "dft", "energy_above_hull_meV_per_atom": 0, "magnetic_order": "none"}, "notes_on_the_results": {"notes": ["As the potential relaxes it, without DFT, the vacancy is lowest at Ta2. It is 0.79 eV higher at Ta1 and 1.18 eV higher at Ta3.", "On the potential's vacancy and saddle, r²SCAN found forces of 0.13 eV/Å (rms). Relaxing them in r²SCAN moved atoms by up to 0.06 Å. That took 1 step for the vacancy and 1 step for the saddle.", "Of 20 candidate hops, the potential has a finished band for 16. The search dropped 4 of the 20 beforehand, for lying over about 5 eV halfway or for sliding to another resting place. With no correction for the cell's size, it has the limiting hop's top at 2.24 eV. The lowest hops that this calculation left to the potential are one from Ta3 to Ta3, of 2.68 Å in the ab plane, with its top at 1.56 eV; one from Ta2 to Ta3, of 3.09 Å, at 2.65 eV; one from Ta1 to Ta3, of 2.98 Å, at 2.84 eV.", "No barrier is given for all three directions, since the lowest path that was found between Ta's own sites needs a hop of 3.18 Å, while Ge's lie 2.60 Å from them, so that a cycle of jumps through those, which isn't tried, may be lower.", "In the supercell the potential has 2.24 eV for the saddle that limits its own easiest path, and on the same structures, with no atom moved, a second potential, PET-OMat, has 2.21 eV.", "The remaining notes are on the crystal's structure and ground state.", "Only estimates put some other structures of this formula higher, so one may still be lower. They rest partly on a stored DFT result in the DFT code's r²SCAN+rVV10, shifted by a fit to the scale of the DFT code's r²SCAN, and partly on a structure that a learned potential relaxed, and DFT didn't."]}, "run_times": {"this_property": ["The learned potential PET-MAD, relaxations and nudged elastic bands for a vacancy's hops, then single points of the smaller cell in PET-OMat (63 atoms, at least 16 paths, minima and saddles relaxed again with 255 atoms): 6.3 min on 16 vCPUs (Intel Xeon).", "The learned potential PET-MAD, finite-difference Hessian to precondition DFT's steps, 3 runs (63 atoms): 36 to 40 s each on 4 vCPUs (Intel Xeon), summing to 1.9 min.", "r²SCAN single point, 6 runs (63 atoms, 45 k-points): 1.8 to 2.2 min each on 16 vCPUs (AMD EPYC), summing to 12 min.", "Together these used 5.0 vCPU-hours."]}}